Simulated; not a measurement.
{"series": "HCl splitting across the bonds of amorphous SiOₓ with x = 1.5", "what_changes": "the bond", "about": "These values are gathered from the members' own records, and the series may have further members that aren't given here. A pair of members is compared in the methods that have both. The methods disagree on it if two put it in opposite orders, each by more than any stated margin, and it's otherwise too close to tell if one is within that margin. Signs are counted likewise. A percentage is null where the mean size is within the margin. Agreement between methods doesn't show that they're right.", "quantities": [{"quantity": "the lowest top over the free gas, in eV", "methods_and_checks": ["Plane-wave PAW DFT in VASP 6.6.1, at Γ, in periodic amorphous cells with no surface, which a learned potential quenched or annealed and DFT relaxed. The learned potential PET-MAD searched the bonds, and r²SCAN+rVV10 repeated a few. The other methods are single points at its structures. A molecule H–Y splits across a bond M–X, to give M–Y and X–H. It reacts, with no second one to help it, and energies have no zero-point term. A top is a path's highest saddle, and its barrier counts from the lowest minimum found before it, inside the film. A lowest value is among the few bonds that DFT repeated, and a typical one is a mean over about three near the potential's median. Energies over the free gas include the strain of making room in a cell of fixed volume, which a surface would spare, and which can outweigh the bonds' own energies in a dense film or for a large molecule. At a metal, Y usually ends among several cations, of which M is only one and needn't be the nearest, so a film's different bonds can give much the same products. In a silicate X may have no second Si, so that the reaction there cuts no bridge between two Si. These reactions missed our thin check against measurements: the lowest energies of reaction were about 1.1 eV (530%) too low, the measured ones lay between our lowest and typical ones, and one of three orders was wrong. In small molecules all four functionals put such tops about 0.2 eV (15%) under CCSD(T)'s, so their agreement doesn't bound the error. A typical value is also unsure by about 0.2 eV (11 to 27%), from the choice of bonds. In films with a metal, a harder search moved values by up to 0.4 eV (about half their size), and a large molecule's typical ones by far more."], "members": [{"member": "Si–O", "r²SCAN+rVV10": 0.23, "r²SCAN": 0.51, "rev-vdW-DF2": 0.21, "PBE0-D3(BJ)": 0.23}, {"member": "Si–Si", "r²SCAN+rVV10": 0.7, "r²SCAN": 0.98, "rev-vdW-DF2": 0.76, "PBE0-D3(BJ)": 0.86}], "agreement": {"margin": 0.1, "all methods": {"on_each_member's_sign": {"agree": 2, "disagree": 0}, "on_each_pair's_order": {"agree": 1, "disagree": 0}}, "r²SCAN against r²SCAN+rVV10": {"on_each_member's_sign": {"agree": 2, "disagree": 0}, "on_each_pair's_order": {"agree": 1, "disagree": 0}, "mean_difference": 0.28, "mean_absolute_difference_as_percent_of_the_mean_size": 60.2, "mean_absolute_difference_in_changes_between_members_as_percent_of_their_mean_size": 0.0}, "rev-vdW-DF2 against r²SCAN+rVV10": {"on_each_member's_sign": {"agree": 2, "disagree": 0}, "on_each_pair's_order": {"agree": 1, "disagree": 0}, "mean_difference": 0.02, "mean_absolute_difference_as_percent_of_the_mean_size": 8.6, "mean_absolute_difference_in_changes_between_members_as_percent_of_their_mean_size": 17.0}, "PBE0-D3(BJ) against r²SCAN+rVV10": {"on_each_member's_sign": {"agree": 2, "disagree": 0}, "on_each_pair's_order": {"agree": 1, "disagree": 0}, "mean_difference": 0.08, "mean_absolute_difference_as_percent_of_the_mean_size": 17.2, "mean_absolute_difference_in_changes_between_members_as_percent_of_their_mean_size": 34.0}}}, {"quantity": "the barrier at the bond with the lowest top, in eV", "methods_and_checks": ["Plane-wave PAW DFT in VASP 6.6.1, at Γ, in periodic amorphous cells with no surface, which a learned potential quenched or annealed and DFT relaxed. The learned potential PET-MAD searched the bonds, and r²SCAN+rVV10 repeated a few. The other methods are single points at its structures. A molecule H–Y splits across a bond M–X, to give M–Y and X–H. It reacts, with no second one to help it, and energies have no zero-point term. A top is a path's highest saddle, and its barrier counts from the lowest minimum found before it, inside the film. A lowest value is among the few bonds that DFT repeated, and a typical one is a mean over about three near the potential's median. Energies over the free gas include the strain of making room in a cell of fixed volume, which a surface would spare, and which can outweigh the bonds' own energies in a dense film or for a large molecule. At a metal, Y usually ends among several cations, of which M is only one and needn't be the nearest, so a film's different bonds can give much the same products. In a silicate X may have no second Si, so that the reaction there cuts no bridge between two Si. These reactions missed our thin check against measurements: the lowest energies of reaction were about 1.1 eV (530%) too low, the measured ones lay between our lowest and typical ones, and one of three orders was wrong. In small molecules all four functionals put such tops about 0.2 eV (15%) under CCSD(T)'s, so their agreement doesn't bound the error. A typical value is also unsure by about 0.2 eV (11 to 27%), from the choice of bonds. In films with a metal, a harder search moved values by up to 0.4 eV (about half their size), and a large molecule's typical ones by far more."], "members": [{"member": "Si–O", "r²SCAN+rVV10": 0.66, "r²SCAN": 0.65, "rev-vdW-DF2": 0.57, "PBE0-D3(BJ)": 0.62}, {"member": "Si–Si", "r²SCAN+rVV10": 1.13, "r²SCAN": 1.13, "rev-vdW-DF2": 1.12, "PBE0-D3(BJ)": 1.25}], "agreement": {"margin": 0.1, "all methods": {"on_each_member's_sign": {"agree": 2, "disagree": 0}, "on_each_pair's_order": {"agree": 1, "disagree": 0}}, "r²SCAN against r²SCAN+rVV10": {"on_each_member's_sign": {"agree": 2, "disagree": 0}, "on_each_pair's_order": {"agree": 1, "disagree": 0}, "mean_difference": -0.005, "mean_absolute_difference_as_percent_of_the_mean_size": 0.6, "mean_absolute_difference_in_changes_between_members_as_percent_of_their_mean_size": 2.1}, "rev-vdW-DF2 against r²SCAN+rVV10": {"on_each_member's_sign": {"agree": 2, "disagree": 0}, "on_each_pair's_order": {"agree": 1, "disagree": 0}, "mean_difference": -0.05, "mean_absolute_difference_as_percent_of_the_mean_size": 5.6, "mean_absolute_difference_in_changes_between_members_as_percent_of_their_mean_size": 17.0}, "PBE0-D3(BJ) against r²SCAN+rVV10": {"on_each_member's_sign": {"agree": 2, "disagree": 0}, "on_each_pair's_order": {"agree": 1, "disagree": 0}, "mean_difference": 0.04, "mean_absolute_difference_as_percent_of_the_mean_size": 8.9, "mean_absolute_difference_in_changes_between_members_as_percent_of_their_mean_size": 34.0}}}, {"quantity": "the lowest energy of reaction, in eV", "methods_and_checks": ["Plane-wave PAW DFT in VASP 6.6.1, at Γ, in periodic amorphous cells with no surface, which a learned potential quenched or annealed and DFT relaxed. The learned potential PET-MAD searched the bonds, and r²SCAN+rVV10 repeated a few. The other methods are single points at its structures. A molecule H–Y splits across a bond M–X, to give M–Y and X–H. It reacts, with no second one to help it, and energies have no zero-point term. A top is a path's highest saddle, and its barrier counts from the lowest minimum found before it, inside the film. A lowest value is among the few bonds that DFT repeated, and a typical one is a mean over about three near the potential's median. Energies over the free gas include the strain of making room in a cell of fixed volume, which a surface would spare, and which can outweigh the bonds' own energies in a dense film or for a large molecule. At a metal, Y usually ends among several cations, of which M is only one and needn't be the nearest, so a film's different bonds can give much the same products. In a silicate X may have no second Si, so that the reaction there cuts no bridge between two Si. These reactions missed our thin check against measurements: the lowest energies of reaction were about 1.1 eV (530%) too low, the measured ones lay between our lowest and typical ones, and one of three orders was wrong. In small molecules all four functionals put such tops about 0.2 eV (15%) under CCSD(T)'s, so their agreement doesn't bound the error. A typical value is also unsure by about 0.2 eV (11 to 27%), from the choice of bonds. In films with a metal, a harder search moved values by up to 0.4 eV (about half their size), and a large molecule's typical ones by far more."], "members": [{"member": "Si–O", "r²SCAN+rVV10": -0.25, "r²SCAN": 0.04, "rev-vdW-DF2": -0.16, "PBE0-D3(BJ)": -0.21}, {"member": "Si–Si", "r²SCAN+rVV10": -1.16, "r²SCAN": -0.88, "rev-vdW-DF2": -0.95, "PBE0-D3(BJ)": -1.06}], "agreement": {"margin": 0.1, "all methods": {"on_each_member's_sign": {"agree": 1, "disagree": 0, "too_close_to_tell": 1}, "on_each_pair's_order": {"agree": 1, "disagree": 0}}, "r²SCAN against r²SCAN+rVV10": {"on_each_member's_sign": {"agree": 1, "disagree": 0, "too_close_to_tell": 1}, "on_each_pair's_order": {"agree": 1, "disagree": 0}, "mean_difference": 0.285, "mean_absolute_difference_as_percent_of_the_mean_size": 40.4, "mean_absolute_difference_in_changes_between_members_as_percent_of_their_mean_size": 1.1}, "rev-vdW-DF2 against r²SCAN+rVV10": {"on_each_member's_sign": {"agree": 2, "disagree": 0}, "on_each_pair's_order": {"agree": 1, "disagree": 0}, "mean_difference": 0.15, "mean_absolute_difference_as_percent_of_the_mean_size": 21.3, "mean_absolute_difference_in_changes_between_members_as_percent_of_their_mean_size": 13.2}, "PBE0-D3(BJ) against r²SCAN+rVV10": {"on_each_member's_sign": {"agree": 2, "disagree": 0}, "on_each_pair's_order": {"agree": 1, "disagree": 0}, "mean_difference": 0.07, "mean_absolute_difference_as_percent_of_the_mean_size": 9.9, "mean_absolute_difference_in_changes_between_members_as_percent_of_their_mean_size": 6.6}}}, {"quantity": "a typical top over the free gas, in eV", "methods_and_checks": ["Plane-wave PAW DFT in VASP 6.6.1, at Γ, in periodic amorphous cells with no surface, which a learned potential quenched or annealed and DFT relaxed. The learned potential PET-MAD searched the bonds, and r²SCAN+rVV10 repeated a few. The other methods are single points at its structures. A molecule H–Y splits across a bond M–X, to give M–Y and X–H. It reacts, with no second one to help it, and energies have no zero-point term. A top is a path's highest saddle, and its barrier counts from the lowest minimum found before it, inside the film. A lowest value is among the few bonds that DFT repeated, and a typical one is a mean over about three near the potential's median. Energies over the free gas include the strain of making room in a cell of fixed volume, which a surface would spare, and which can outweigh the bonds' own energies in a dense film or for a large molecule. At a metal, Y usually ends among several cations, of which M is only one and needn't be the nearest, so a film's different bonds can give much the same products. In a silicate X may have no second Si, so that the reaction there cuts no bridge between two Si. These reactions missed our thin check against measurements: the lowest energies of reaction were about 1.1 eV (530%) too low, the measured ones lay between our lowest and typical ones, and one of three orders was wrong. In small molecules all four functionals put such tops about 0.2 eV (15%) under CCSD(T)'s, so their agreement doesn't bound the error. A typical value is also unsure by about 0.2 eV (11 to 27%), from the choice of bonds. In films with a metal, a harder search moved values by up to 0.4 eV (about half their size), and a large molecule's typical ones by far more."], "members": [{"member": "Si–O", "note": "It's over 2 bonds. M and X stay bonded at 1 of them.", "r²SCAN+rVV10": 1.38, "r²SCAN": 1.68, "rev-vdW-DF2": 1.37, "PBE0-D3(BJ)": 1.42}, {"member": "Si–Si", "note": "It's over 3 bonds. The potential found a path of this reaction's own at only 15 of 24 random bonds.", "r²SCAN+rVV10": 1.62, "r²SCAN": 1.92, "rev-vdW-DF2": 1.69, "PBE0-D3(BJ)": 1.81}], "agreement": {"margin": 0.1, "all methods": {"on_each_member's_sign": {"agree": 2, "disagree": 0}, "on_each_pair's_order": {"agree": 1, "disagree": 0}}, "r²SCAN against r²SCAN+rVV10": {"on_each_member's_sign": {"agree": 2, "disagree": 0}, "on_each_pair's_order": {"agree": 1, "disagree": 0}, "mean_difference": 0.3, "mean_absolute_difference_as_percent_of_the_mean_size": 20.0, "mean_absolute_difference_in_changes_between_members_as_percent_of_their_mean_size": 0.0}, "rev-vdW-DF2 against r²SCAN+rVV10": {"on_each_member's_sign": {"agree": 2, "disagree": 0}, "on_each_pair's_order": {"agree": 1, "disagree": 0}, "mean_difference": 0.03, "mean_absolute_difference_as_percent_of_the_mean_size": 2.7, "mean_absolute_difference_in_changes_between_members_as_percent_of_their_mean_size": 33.3}, "PBE0-D3(BJ) against r²SCAN+rVV10": {"on_each_member's_sign": {"agree": 2, "disagree": 0}, "on_each_pair's_order": {"agree": 1, "disagree": 0}, "mean_difference": 0.115, "mean_absolute_difference_as_percent_of_the_mean_size": 7.7, "mean_absolute_difference_in_changes_between_members_as_percent_of_their_mean_size": 62.5}}}, {"quantity": "a typical barrier, in eV", "methods_and_checks": ["Plane-wave PAW DFT in VASP 6.6.1, at Γ, in periodic amorphous cells with no surface, which a learned potential quenched or annealed and DFT relaxed. The learned potential PET-MAD searched the bonds, and r²SCAN+rVV10 repeated a few. The other methods are single points at its structures. A molecule H–Y splits across a bond M–X, to give M–Y and X–H. It reacts, with no second one to help it, and energies have no zero-point term. A top is a path's highest saddle, and its barrier counts from the lowest minimum found before it, inside the film. A lowest value is among the few bonds that DFT repeated, and a typical one is a mean over about three near the potential's median. Energies over the free gas include the strain of making room in a cell of fixed volume, which a surface would spare, and which can outweigh the bonds' own energies in a dense film or for a large molecule. At a metal, Y usually ends among several cations, of which M is only one and needn't be the nearest, so a film's different bonds can give much the same products. In a silicate X may have no second Si, so that the reaction there cuts no bridge between two Si. These reactions missed our thin check against measurements: the lowest energies of reaction were about 1.1 eV (530%) too low, the measured ones lay between our lowest and typical ones, and one of three orders was wrong. In small molecules all four functionals put such tops about 0.2 eV (15%) under CCSD(T)'s, so their agreement doesn't bound the error. A typical value is also unsure by about 0.2 eV (11 to 27%), from the choice of bonds. In films with a metal, a harder search moved values by up to 0.4 eV (about half their size), and a large molecule's typical ones by far more."], "members": [{"member": "Si–O", "note": "It's over 2 bonds. M and X stay bonded at 1 of them.", "r²SCAN+rVV10": 1.38, "r²SCAN": 1.39, "rev-vdW-DF2": 1.24, "PBE0-D3(BJ)": 1.39}, {"member": "Si–Si", "note": "It's over 3 bonds. The potential found a path of this reaction's own at only 15 of 24 random bonds.", "r²SCAN+rVV10": 1.55, "r²SCAN": 1.55, "rev-vdW-DF2": 1.54, "PBE0-D3(BJ)": 1.67}], "agreement": {"margin": 0.1, "all methods": {"on_each_member's_sign": {"agree": 2, "disagree": 0}, "on_each_pair's_order": {"agree": 1, "disagree": 0}}, "r²SCAN against r²SCAN+rVV10": {"on_each_member's_sign": {"agree": 2, "disagree": 0}, "on_each_pair's_order": {"agree": 1, "disagree": 0}, "mean_difference": 0.005, "mean_absolute_difference_as_percent_of_the_mean_size": 0.3, "mean_absolute_difference_in_changes_between_members_as_percent_of_their_mean_size": 5.9}, "rev-vdW-DF2 against r²SCAN+rVV10": {"on_each_member's_sign": {"agree": 2, "disagree": 0}, "on_each_pair's_order": {"agree": 1, "disagree": 0}, "mean_difference": -0.075, "mean_absolute_difference_as_percent_of_the_mean_size": 5.1, "mean_absolute_difference_in_changes_between_members_as_percent_of_their_mean_size": 76.5}, "PBE0-D3(BJ) against r²SCAN+rVV10": {"on_each_member's_sign": {"agree": 2, "disagree": 0}, "on_each_pair's_order": {"agree": 1, "disagree": 0}, "mean_difference": 0.065, "mean_absolute_difference_as_percent_of_the_mean_size": 4.4, "mean_absolute_difference_in_changes_between_members_as_percent_of_their_mean_size": 64.7}}}, {"quantity": "a typical energy of reaction, in eV", "methods_and_checks": ["Plane-wave PAW DFT in VASP 6.6.1, at Γ, in periodic amorphous cells with no surface, which a learned potential quenched or annealed and DFT relaxed. The learned potential PET-MAD searched the bonds, and r²SCAN+rVV10 repeated a few. The other methods are single points at its structures. A molecule H–Y splits across a bond M–X, to give M–Y and X–H. It reacts, with no second one to help it, and energies have no zero-point term. A top is a path's highest saddle, and its barrier counts from the lowest minimum found before it, inside the film. A lowest value is among the few bonds that DFT repeated, and a typical one is a mean over about three near the potential's median. Energies over the free gas include the strain of making room in a cell of fixed volume, which a surface would spare, and which can outweigh the bonds' own energies in a dense film or for a large molecule. At a metal, Y usually ends among several cations, of which M is only one and needn't be the nearest, so a film's different bonds can give much the same products. In a silicate X may have no second Si, so that the reaction there cuts no bridge between two Si. These reactions missed our thin check against measurements: the lowest energies of reaction were about 1.1 eV (530%) too low, the measured ones lay between our lowest and typical ones, and one of three orders was wrong. In small molecules all four functionals put such tops about 0.2 eV (15%) under CCSD(T)'s, so their agreement doesn't bound the error. A typical value is also unsure by about 0.2 eV (11 to 27%), from the choice of bonds. In films with a metal, a harder search moved values by up to 0.4 eV (about half their size), and a large molecule's typical ones by far more."], "members": [{"member": "Si–O", "note": "It's over 2 bonds. M and X stay bonded at 1 of them.", "r²SCAN+rVV10": 0.97, "r²SCAN": 1.27, "rev-vdW-DF2": 0.94, "PBE0-D3(BJ)": 1.0}, {"member": "Si–Si", "note": "It's over 3 bonds. The potential found a path of this reaction's own at only 15 of 24 random bonds.", "r²SCAN+rVV10": -0.14, "r²SCAN": 0.16, "rev-vdW-DF2": -0.06, "PBE0-D3(BJ)": 0.02}], "agreement": {"margin": 0.1, "all methods": {"on_each_member's_sign": {"agree": 1, "disagree": 1}, "on_each_pair's_order": {"agree": 1, "disagree": 0}}, "r²SCAN against r²SCAN+rVV10": {"on_each_member's_sign": {"agree": 1, "disagree": 1}, "on_each_pair's_order": {"agree": 1, "disagree": 0}, "mean_difference": 0.3, "mean_absolute_difference_as_percent_of_the_mean_size": 54.1, "mean_absolute_difference_in_changes_between_members_as_percent_of_their_mean_size": 0.0}, "rev-vdW-DF2 against r²SCAN+rVV10": {"on_each_member's_sign": {"agree": 1, "disagree": 0, "too_close_to_tell": 1}, "on_each_pair's_order": {"agree": 1, "disagree": 0}, "mean_difference": 0.025, "mean_absolute_difference_as_percent_of_the_mean_size": 9.9, "mean_absolute_difference_in_changes_between_members_as_percent_of_their_mean_size": 9.9}, "PBE0-D3(BJ) against r²SCAN+rVV10": {"on_each_member's_sign": {"agree": 1, "disagree": 0, "too_close_to_tell": 1}, "on_each_pair's_order": {"agree": 1, "disagree": 0}, "mean_difference": 0.095, "mean_absolute_difference_as_percent_of_the_mean_size": 17.1, "mean_absolute_difference_in_changes_between_members_as_percent_of_their_mean_size": 11.7}}}]}